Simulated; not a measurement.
{"material": "Ti₃Au on Si(001)", "family": "metallic compounds on silicon and germanium", "design": {"semiconductor": "Si", "face": "(001)", "contact": "Ti3Au"}, "name": "Ti₃Au on Si(001)", "semiconductor": "Si", "semiconductor_face": "(001)", "contact": "Ti3Au", "contact_structure": "relaxed from COD 1510314", "contact_space_group": "Pm-3n", "spin": "none, so any magnetic order is left out", "terminating_element": null, "segregated_element": null, "method": "Periodic cells of alternating semiconductor and contact, each with two interfaces and its own orientation of the contact, which takes the strain. The learned potential PET-MAD chose each cell's endings and arrangement. Our DFT code then relaxed all but the semiconductor's middle in r²SCAN (PAW, 480 eV). A barrier joins r²SCAN's Fermi level to the bulk's HSE06 band edges through the electrostatic potential in that middle, with spin–orbit coupling in the valence edge. It and the interface energy are means of the cell's two interfaces. The interface energy is against the bulk semiconductor and the strained contact, whose strain energy is the learned potential's, at the chemical potentials given, and against the pure element for any added atoms. A relaxation has settled once its forces are under 0.12 eV/Å and the next step promises under 0.03 eV, or once they are under 0.35 eV/Å and two steps have gained under 0.03 eV.", "check_against_measurements": {"summary": "This method failed its comparison with measurements on such contacts. Against published barriers of 12 compound contacts on Si and Ge, half of them sputtered nitrides and most with one reading, it was 0.30 eV off (root mean square). The difference between two contacts was 0.36 eV off, which is worse than the 0.26 eV of predicting none, and had the right sign in only 7 of 18 pairs that differ by 0.2 eV or more. Three of the nitrides, including the worst miss, had an amorphous layer at the interface, which the calculation lacks, but it fails without them too. SiGe and interface energies are unchecked. So these values are this method's, and aren't known to be a real contact's.", "properties": {}}, "notes": ["every interface is clean and at 0 K; the search lets the outer 3 to 4 Å of each crystal mix, which for a reactive metal can take up most or all of the contact, as that may be only 11 Å thick", "the search is short and can miss the lowest arrangement, and the barriers have no image lowering or band bending", "the k-mesh is shifted to leave out the zone's centre, so states at a band's very edge aren't sampled; a negative barrier means that the Fermi level lies in the band, and its size is rough", "VASP supplied the band edges' small steps from the k-mesh to the true extrema, and the spin–orbit shift"], "caution": "Some of these results are doubtful; see the notes after them.", "electron_barrier_eV": 0.3, "hole_barrier_eV": 0.82, "hse06_band_gap_eV": 1.12, "interface_energy_J_per_m2": 0.09, "values_are": "means over the cells", "cells_without_a_result": 0, "barrier_standard_error_eV": 0.22, "barrier_standard_error_is": "from the difference between a cell's two interfaces", "chemical_potentials_against_the_elements_eV": {"Si": 0.0, "Ti": -0.27, "Au": -0.8}, "cells": [{"contact_face": "(210)", "contact_strains_percent": [7.0, -4.3], "area_angstrom2": 59.2, "formula": "Au11Si67Ti36", "electron_barrier_eV": 0.25, "hole_barrier_eV": 0.87, "interface_energy_J_per_m2": 0.15, "depth_of_the_deepest_atom_whose_bonding_differs_from_the_bulks_angstrom": 5.5, "k_mesh": [6, 4, 1], "largest_force_eV_per_angstrom": 0.08, "relaxation_settled": true, "thickest_mixed_layer_angstrom": 2.7, "contact_atoms": 47, "contact_atoms_over_3.6_angstrom_from_the_semiconductors": 19, "structure_from_the_learned_potential": {"lattice_angstrom": [[3.846, 3.846, 0.0], [-7.693, 7.693, 0.0], [-0.403, 3.87, 34.787]], "species": ["Ti", "Au", "Ti", "Ti", "Ti", "Ti", "Ti", "Au", "Ti", "Si", "Ti", "Ti", "Au", "Ti", "Si", "Si", "Ti", "Si", "Si", "Si", "Ti", "Si", "Si", "Si", "Si", "Si", "Si", "Si", "Si", "Si", "Si", "Si", "Si", "Si", "Si", "Si", "Si", "Si", "Si", "Si", "Si", "Si", "Si", "Si", "Si", "Si", "Si", "Si", "Si", "Si", "Si", "Si", "Si", "Si", "Si", "Si", "Si", "Si", "Si", "Si", "Si", "Si", "Si", "Si", "Si", "Si", "Si", "Si", "Si", "Si", "Si", "Si", "Si", "Si", "Si", "Si", "Ti", "Ti", "Si", "Si", "Si", "Si", "Ti", "Ti", "Ti", "Au", "Si", "Ti", "Si", "Au", "Ti", "Ti", "Ti", "Ti", "Au", "Ti", "Ti", "Au", "Ti", "Ti", "Ti", "Ti", "Au", "Ti", "Ti", "Au", "Ti", "Ti", "Ti", "Ti", "Au", "Ti", "Ti", "Au"], "cartesian_positions_angstrom": [[1.967, 5.492, -15.172], [0.847, 2.811, -14.612], [-1.133, 4.743, -14.599], [-4.87, 8.591, -14.497], [-2.07, 7.632, -14.517], [-3.948, 5.7, -14.462], [3.488, 4.0, -14.028], [0.518, 7.024, -13.507], [-6.099, 6.351, -12.75], [0.841, 4.593, -12.644], [-0.906, 2.505, -12.354], [1.96, 1.921, -12.185], [-3.679, 7.685, -12.086], [-1.954, 5.465, -12.148], [-1.136, 8.019, -12.008], [0.076, 0.153, -11.549], [0.44, 6.51, -10.616], [-4.032, 5.761, -10.453], [-3.795, 9.588, -10.342], [-0.689, 4.221, -10.439], [1.781, 3.979, -10.235], [-0.013, 1.933, -9.943], [-1.962, 5.795, -9.11], [-1.937, 9.624, -8.893], [-5.633, 9.542, -8.816], [-1.959, 1.956, -8.562], [-1.921, 7.667, -7.584], [-1.942, 3.995, -7.491], [-5.751, 7.646, -7.47], [1.918, 3.787, -7.385], [0.026, -0.003, -6.102], [-0.036, 3.853, -6.103], [-0.031, 7.7, -6.147], [-3.81, 7.681, -6.14], [0.0, 1.923, -4.76], [0.0, 5.77, -4.76], [-3.846, 5.77, -4.76], [-3.846, 9.616, -4.76], [-5.77, 5.77, -3.4], [1.923, 1.923, -3.4], [-1.923, 1.923, -3.4], [-1.923, 5.77, -3.4], [-5.77, 7.693, -2.04], [1.923, 3.846, -2.04], [-1.923, 3.846, -2.04], [-1.923, 7.693, -2.04], [0.0, 7.693, -0.68], [-3.846, 7.693, -0.68], [0.0, 0.0, -0.68], [0.0, 3.846, -0.68], [-3.846, 5.77, 0.68], [-3.846, 9.616, 0.68], [0.0, 1.923, 0.68], [0.0, 5.77, 0.68], [-1.923, 1.923, 2.04], [-1.923, 5.77, 2.04], [-1.923, 9.616, 2.04], [-5.77, 9.616, 2.04], [-1.923, 3.846, 3.4], [-1.923, 7.693, 3.4], [-5.77, 7.693, 3.4], [1.923, 3.846, 3.4], [0.0, 0.0, 4.76], [0.0, 3.846, 4.76], [-3.846, 3.846, 4.76], [-3.846, 7.693, 4.76], [0.007, 1.939, 6.18], [0.111, 5.771, 6.044], [-3.929, 5.768, 6.136], [-3.836, 9.625, 6.136], [-1.895, 5.027, 6.989], [-5.691, 9.633, 7.546], [-1.979, 9.699, 7.586], [-2.076, 2.702, 7.576], [-0.522, 6.279, 8.599], [-2.184, 7.796, 8.888], [-0.127, 1.753, 8.824], [-3.302, 4.945, 9.113], [-5.964, 7.691, 9.038], [1.766, 3.546, 9.354], [-0.645, 4.216, 9.783], [-3.924, 7.195, 10.299], [1.423, 6.059, 10.305], [-2.144, 9.366, 10.943], [-1.311, 6.591, 11.09], [-4.193, 11.343, 11.094], [0.115, 2.284, 11.219], [-5.409, 8.848, 11.459], [-3.251, 4.598, 11.659], [-0.678, 4.231, 12.408], [-3.793, 7.139, 12.844], [1.754, 3.443, 13.318], [0.897, 6.367, 13.367], [-3.079, 10.221, 13.35], [-1.172, 8.274, 13.439], [-0.176, 1.487, 13.572], [-2.296, 5.601, 14.035], [-5.347, 8.656, 14.475], [-0.71, 4.021, 15.151], [-3.826, 10.93, 15.644], [-4.792, 6.186, 15.682], [-2.842, 8.104, 15.656], [1.932, 5.168, 15.702], [0.055, 7.147, 15.721], [0.813, 2.511, 16.279], [-2.257, 5.577, 16.816], [-5.334, 8.638, 17.37], [-0.712, 7.87, 17.877], [-1.649, 3.044, 17.94], [0.254, 5.002, 18.012], [-2.662, 9.795, 17.963], [3.12, 4.023, 18.025], [-3.835, 7.104, 18.476], [0.837, 2.482, 19.154]]}, "structure_relaxed_in_r2scan": {"lattice_angstrom": [[3.846, 3.846, 0.0], [-7.693, 7.693, 0.0], [-0.306, 3.884, 34.843]], "species": ["Ti", "Au", "Ti", "Ti", "Ti", "Ti", "Ti", "Au", "Ti", "Si", "Ti", "Ti", "Au", "Ti", "Si", "Si", "Ti", "Si", "Si", "Si", "Ti", "Si", "Si", "Si", "Si", "Si", "Si", "Si", "Si", "Si", "Si", "Si", "Si", "Si", "Si", "Si", "Si", "Si", "Si", "Si", "Si", "Si", "Si", "Si", "Si", "Si", "Si", "Si", "Si", "Si", "Si", "Si", "Si", "Si", "Si", "Si", "Si", "Si", "Si", "Si", "Si", "Si", "Si", "Si", "Si", "Si", "Si", "Si", "Si", "Si", "Si", "Si", "Si", "Si", "Si", "Si", "Ti", "Ti", "Si", "Si", "Si", "Si", "Ti", "Ti", "Ti", "Au", "Si", "Ti", "Si", "Au", "Ti", "Ti", "Ti", "Ti", "Au", "Ti", "Ti", "Au", "Ti", "Ti", "Ti", "Ti", "Au", "Ti", "Ti", "Au", "Ti", "Ti", "Ti", "Ti", "Au", "Ti", "Ti", "Au"], "cartesian_positions_angstrom": [[1.976, 5.52, -15.199], [0.846, 2.824, -14.591], [-1.134, 4.74, -14.576], [-4.854, 8.648, -14.485], [-2.061, 7.616, -14.481], [-3.928, 5.676, -14.485], [3.582, 4.034, -14.008], [0.507, 6.995, -13.502], [-6.166, 6.249, -12.729], [0.797, 4.554, -12.621], [-0.944, 2.451, -12.351], [1.977, 1.925, -12.189], [-3.719, 7.628, -12.112], [-1.957, 5.44, -12.115], [-1.126, 7.981, -11.949], [0.078, 0.14, -11.533], [0.437, 6.44, -10.6], [-4.033, 5.768, -10.426], [-3.79, 9.556, -10.332], [-0.669, 4.153, -10.456], [1.801, 3.944, -10.171], [-0.024, 1.892, -9.934], [-1.884, 5.836, -9.139], [-1.937, 9.628, -8.885], [-5.626, 9.506, -8.804], [-1.978, 1.962, -8.542], [-1.919, 7.674, -7.582], [-1.933, 4.02, -7.512], [-5.751, 7.63, -7.445], [1.92, 3.784, -7.376], [0.016, -0.004, -6.096], [-0.038, 3.85, -6.106], [-0.018, 7.704, -6.153], [-3.802, 7.684, -6.133], [0.0, 1.923, -4.76], [0.0, 5.77, -4.76], [-3.846, 5.77, -4.76], [-3.846, 9.616, -4.76], [-5.77, 5.77, -3.4], [1.923, 1.923, -3.4], [-1.923, 1.923, -3.4], [-1.923, 5.77, -3.4], [-5.77, 7.693, -2.04], [1.923, 3.846, -2.04], [-1.923, 3.846, -2.04], [-1.923, 7.693, -2.04], [0.0, 7.693, -0.68], [-3.846, 7.693, -0.68], [0.0, 0.0, -0.68], [0.0, 3.846, -0.68], [-3.846, 5.77, 0.68], [-3.846, 9.616, 0.68], [0.0, 1.923, 0.68], [0.0, 5.77, 0.68], [-1.923, 1.923, 2.04], [-1.923, 5.77, 2.04], [-1.923, 9.616, 2.04], [-5.77, 9.616, 2.04], [-1.923, 3.846, 3.4], [-1.923, 7.693, 3.4], [-5.77, 7.693, 3.4], [1.923, 3.846, 3.4], [0.0, 0.0, 4.76], [0.0, 3.846, 4.76], [-3.846, 3.846, 4.76], [-3.846, 7.693, 4.76], [-0.021, 1.942, 6.192], [0.09, 5.763, 6.047], [-3.903, 5.765, 6.118], [-3.86, 9.636, 6.113], [-1.923, 4.949, 7.006], [-5.743, 9.763, 7.514], [-1.976, 9.764, 7.516], [-2.114, 2.612, 7.614], [-0.7, 6.224, 8.626], [-2.166, 7.942, 8.927], [-0.187, 1.602, 8.994], [-3.33, 4.966, 9.192], [-5.789, 7.8, 8.919], [1.656, 3.47, 9.445], [-0.755, 4.129, 9.903], [-3.929, 7.352, 10.327], [1.226, 6.007, 10.198], [-2.145, 9.454, 11.024], [-1.37, 6.629, 11.135], [-4.346, 11.176, 11.26], [-0.422, 2.142, 11.488], [-5.719, 8.808, 11.437], [-3.196, 4.602, 11.676], [-0.345, 4.414, 12.458], [-3.776, 7.183, 12.839], [1.894, 3.496, 13.582], [1.246, 6.461, 13.28], [-2.968, 10.2, 13.455], [-1.088, 8.276, 13.488], [0.041, 1.5, 13.795], [-2.196, 5.606, 14.045], [-5.208, 8.645, 14.578], [-0.603, 4.086, 15.232], [-3.722, 10.916, 15.77], [-4.67, 6.165, 15.714], [-2.72, 8.081, 15.719], [2.062, 5.231, 15.814], [0.199, 7.165, 15.72], [0.94, 2.546, 16.401], [-2.162, 5.592, 16.863], [-5.227, 8.646, 17.456], [-0.626, 7.883, 17.947], [-1.563, 3.094, 18.058], [0.353, 5.03, 18.052], [-2.552, 9.812, 18.023], [3.207, 4.04, 18.106], [-3.731, 7.112, 18.543], [0.953, 2.494, 19.238]]}}, {"contact_face": "(100)", "contact_strains_percent": [7.0, 7.0], "area_angstrom2": 59.2, "formula": "Au13Si64Ti44", "electron_barrier_eV": 0.35, "hole_barrier_eV": 0.76, "interface_energy_J_per_m2": 0.02, "rough_electron_barriers_at_the_semiconductors_upper_and_lower_faces_from_the_field_in_its_middle_eV": [0.8, -0.09], "depth_of_the_deepest_atom_whose_bonding_differs_from_the_bulks_angstrom": 5.5, "k_mesh": [4, 4, 1], "largest_force_eV_per_angstrom": 0.114, "relaxation_settled": true, "thickest_mixed_layer_angstrom": 2.7, "contact_atoms": 57, "contact_atoms_over_3.6_angstrom_from_the_semiconductors": 34, "structure_from_the_learned_potential": {"lattice_angstrom": [[7.693, 0.0, 0.0], [0.0, 7.693, 0.0], [-3.868, -1.224, 37.421]], "species": ["Ti", "Ti", "Au", "Ti", "Au", "Ti", "Ti", "Ti", "Ti", "Ti", "Si", "Si", "Si", "Si", "Si", "Si", "Si", "Ti", "Si", "Ti", "Si", "Si", "Si", "Si", "Si", "Si", "Si", "Si", "Si", "Si", "Si", "Si", "Si", "Si", "Si", "Si", "Si", "Si", "Si", "Si", "Si", "Si", "Si", "Si", "Si", "Si", "Si", "Si", "Si", "Si", "Si", "Si", "Si", "Si", "Si", "Si", "Si", "Si", "Si", "Si", "Si", "Si", "Si", "Si", "Si", "Si", "Si", "Si", "Si", "Ti", "Ti", "Si", "Si", "Si", "Si", "Ti", "Au", "Ti", "Si", "Si", "Si", "Ti", "Ti", "Ti", "Au", "Ti", "Ti", "Au", "Ti", "Ti", "Ti", "Ti", "Ti", "Ti", "Ti", "Au", "Au", "Ti", "Ti", "Au", "Au", "Ti", "Ti", "Ti", "Ti", "Ti", "Ti", "Ti", "Ti", "Ti", "Ti", "Au", "Au", "Ti", "Ti", "Au", "Au", "Ti", "Ti", "Ti", "Ti"], "cartesian_positions_angstrom": [[0.768, 3.377, -12.699], [4.599, 7.215, -12.672], [6.531, 1.373, -11.706], [1.764, 0.44, -11.693], [2.696, 5.287, -11.525], [5.662, 4.38, -11.501], [7.61, 6.181, -11.309], [3.766, 2.435, -11.212], [0.604, 3.5, -10.048], [4.302, 7.305, -10.023], [7.703, 0.481, -9.721], [5.898, 2.557, -9.608], [3.998, 4.448, -9.491], [2.211, 1.466, -9.436], [1.828, 5.846, -9.182], [6.185, 5.583, -9.16], [1.892, 3.838, -7.65], [4.137, 2.003, -7.868], [5.774, -0.018, -7.707], [7.659, 1.919, -7.717], [1.995, 7.619, -7.546], [5.868, 3.962, -7.44], [3.814, 3.885, -6.134], [3.911, -0.032, -6.136], [0.09, 3.88, -6.065], [-0.024, -0.062, -6.162], [3.846, 5.77, -4.76], [3.846, 1.923, -4.76], [0.0, 5.77, -4.76], [0.0, 1.923, -4.76], [5.77, 1.923, -3.4], [5.77, 5.77, -3.4], [1.923, 1.923, -3.4], [1.923, 5.77, -3.4], [5.77, 3.846, -2.04], [5.77, 7.693, -2.04], [1.923, 3.846, -2.04], [1.923, 7.693, -2.04], [0.0, 0.0, -0.68], [0.0, 3.846, -0.68], [3.846, 0.0, -0.68], [3.846, 3.846, -0.68], [0.0, 1.923, 0.68], [0.0, 5.77, 0.68], [3.846, 1.923, 0.68], [3.846, 5.77, 0.68], [1.923, 5.77, 2.04], [1.923, 1.923, 2.04], [5.77, 5.77, 2.04], [5.77, 1.923, 2.04], [1.923, 7.693, 3.4], [1.923, 3.846, 3.4], [5.77, 7.693, 3.4], [5.77, 3.846, 3.4], [3.846, 3.846, 4.76], [3.846, 0.0, 4.76], [0.0, 3.846, 4.76], [0.0, 0.0, 4.76], [3.882, 5.752, 6.114], [3.897, 1.921, 6.081], [7.678, 5.753, 6.168], [7.591, 1.953, 6.126], [5.726, 5.537, 7.569], [1.988, 5.87, 7.502], [1.911, 2.042, 7.278], [5.702, 2.064, 7.635], [5.888, 7.59, 8.65], [2.184, 0.247, 8.724], [2.353, 3.828, 8.729], [0.054, 4.991, 9.387], [4.853, 3.858, 9.584], [7.878, -0.175, 9.924], [4.262, 1.294, 9.763], [6.996, 2.609, 10.164], [2.786, 5.708, 10.37], [5.439, 6.783, 11.166], [2.716, 0.376, 11.416], [1.67, 3.343, 11.218], [6.565, 4.43, 11.617], [-0.048, 1.144, 11.907], [4.07, 4.635, 11.98], [0.713, 6.102, 12.233], [4.955, 2.197, 12.123], [3.563, 6.818, 13.676], [6.406, 0.182, 13.747], [-0.11, 3.137, 13.663], [1.734, 1.174, 13.806], [2.584, 4.046, 13.82], [5.676, 5.161, 13.89], [0.802, 6.04, 14.944], [4.61, 2.215, 14.897], [3.676, 5.088, 16.215], [-0.208, 1.248, 16.159], [1.713, 3.1, 16.181], [5.513, -0.663, 16.184], [6.554, 4.054, 16.181], [2.713, 0.236, 16.157], [0.77, 6.015, 17.378], [4.609, 2.168, 17.352], [2.695, 4.083, 18.619], [6.548, 0.242, 18.615], [1.724, 1.223, 18.591], [5.585, 5.08, 18.615], [-0.146, 3.105, 18.625], [3.695, -0.733, 18.648], [0.78, 6.004, 19.832], [4.626, 2.156, 19.832], [3.698, 5.044, 21.023], [-0.15, 1.23, 21.009], [1.718, 3.095, 21.075], [5.592, -0.749, 21.092], [6.554, 4.064, 21.049], [2.687, 0.238, 21.05], [0.756, 5.969, 22.309], [4.616, 2.139, 22.297], [2.699, 4.077, 23.511], [6.578, 0.278, 23.502], [1.639, 1.194, 23.472], [5.538, 4.968, 23.471], [-0.207, 3.058, 23.535], [3.63, -0.837, 23.414]]}, "structure_relaxed_in_r2scan": {"lattice_angstrom": [[7.693, 0.0, 0.0], [0.0, 7.693, 0.0], [-3.865, -1.235, 37.431]], "species": ["Ti", "Ti", "Au", "Ti", "Au", "Ti", "Ti", "Ti", "Ti", "Ti", "Si", "Si", "Si", "Si", "Si", "Si", "Si", "Ti", "Si", "Ti", "Si", "Si", "Si", "Si", "Si", "Si", "Si", "Si", "Si", "Si", "Si", "Si", "Si", "Si", "Si", "Si", "Si", "Si", "Si", "Si", "Si", "Si", "Si", "Si", "Si", "Si", "Si", "Si", "Si", "Si", "Si", "Si", "Si", "Si", "Si", "Si", "Si", "Si", "Si", "Si", "Si", "Si", "Si", "Si", "Si", "Si", "Si", "Si", "Si", "Ti", "Ti", "Si", "Si", "Si", "Si", "Ti", "Au", "Ti", "Si", "Si", "Si", "Ti", "Ti", "Ti", "Au", "Ti", "Ti", "Au", "Ti", "Ti", "Ti", "Ti", "Ti", "Ti", "Ti", "Au", "Au", "Ti", "Ti", "Au", "Au", "Ti", "Ti", "Ti", "Ti", "Ti", "Ti", "Ti", "Ti", "Ti", "Ti", "Au", "Au", "Ti", "Ti", "Au", "Au", "Ti", "Ti", "Ti", "Ti"], "cartesian_positions_angstrom": [[0.767, 3.379, -12.711], [4.632, 7.223, -12.691], [6.544, 1.399, -11.762], [1.787, 0.472, -11.715], [2.682, 5.348, -11.515], [5.685, 4.4, -11.518], [7.594, 6.234, -11.358], [3.778, 2.422, -11.266], [0.553, 3.53, -10.07], [4.445, 7.312, -10.077], [7.699, 0.52, -9.756], [5.91, 2.558, -9.63], [4.032, 4.432, -9.489], [2.214, 1.449, -9.446], [1.858, 5.799, -9.115], [6.242, 5.556, -9.169], [1.914, 3.813, -7.632], [4.105, 2.058, -7.938], [5.728, -0.001, -7.704], [7.664, 1.922, -7.731], [1.988, 7.613, -7.548], [5.858, 3.954, -7.445], [3.818, 3.886, -6.113], [3.897, -0.039, -6.128], [0.104, 3.881, -6.075], [-0.044, -0.054, -6.158], [3.846, 5.77, -4.76], [3.846, 1.923, -4.76], [0.0, 5.77, -4.76], [0.0, 1.923, -4.76], [5.77, 1.923, -3.4], [5.77, 5.77, -3.4], [1.923, 1.923, -3.4], [1.923, 5.77, -3.4], [5.77, 3.846, -2.04], [5.77, 7.693, -2.04], [1.923, 3.846, -2.04], [1.923, 7.693, -2.04], [0.0, 0.0, -0.68], [0.0, 3.846, -0.68], [3.846, 0.0, -0.68], [3.846, 3.846, -0.68], [0.0, 1.923, 0.68], [0.0, 5.77, 0.68], [3.846, 1.923, 0.68], [3.846, 5.77, 0.68], [1.923, 5.77, 2.04], [1.923, 1.923, 2.04], [5.77, 5.77, 2.04], [5.77, 1.923, 2.04], [1.923, 7.693, 3.4], [1.923, 3.846, 3.4], [5.77, 7.693, 3.4], [5.77, 3.846, 3.4], [3.846, 3.846, 4.76], [3.846, 0.0, 4.76], [0.0, 3.846, 4.76], [0.0, 0.0, 4.76], [3.875, 5.75, 6.113], [3.898, 1.92, 6.083], [7.667, 5.757, 6.167], [7.581, 1.958, 6.127], [5.718, 5.508, 7.568], [1.981, 5.88, 7.503], [1.906, 2.052, 7.278], [5.703, 2.065, 7.637], [5.829, 7.568, 8.656], [2.166, 0.256, 8.734], [2.348, 3.855, 8.747], [0.024, 4.92, 9.365], [4.862, 3.826, 9.615], [7.848, -0.256, 9.906], [4.222, 1.286, 9.781], [6.992, 2.577, 10.178], [2.852, 5.67, 10.443], [5.451, 6.776, 11.212], [2.67, 0.349, 11.43], [1.624, 3.325, 11.254], [6.567, 4.41, 11.618], [-0.014, 1.112, 11.894], [4.1, 4.564, 12.04], [0.698, 6.067, 12.225], [4.977, 2.131, 12.119], [3.653, 6.914, 13.727], [6.472, 0.236, 13.801], [-0.104, 3.163, 13.697], [1.801, 1.25, 13.808], [2.577, 4.078, 13.866], [5.76, 5.24, 13.881], [0.828, 6.025, 14.961], [4.608, 2.217, 14.918], [3.659, 5.144, 16.227], [-0.222, 1.28, 16.193], [1.686, 3.113, 16.235], [5.504, -0.629, 16.216], [6.554, 4.075, 16.183], [2.687, 0.249, 16.182], [0.788, 6.016, 17.409], [4.622, 2.179, 17.397], [2.715, 4.081, 18.623], [6.565, 0.237, 18.632], [1.741, 1.232, 18.618], [5.589, 5.084, 18.595], [-0.143, 3.104, 18.633], [3.702, -0.727, 18.634], [0.777, 6.002, 19.839], [4.638, 2.159, 19.832], [3.7, 5.034, 21.032], [-0.15, 1.244, 21.035], [1.728, 3.11, 21.084], [5.59, -0.76, 21.082], [6.563, 4.083, 21.049], [2.71, 0.246, 21.06], [0.772, 5.992, 22.269], [4.623, 2.144, 22.273], [2.702, 4.066, 23.504], [6.561, 0.26, 23.477], [1.601, 1.182, 23.447], [5.505, 4.92, 23.467], [-0.244, 3.05, 23.537], [3.625, -0.882, 23.404]]}}], "notes_on_the_results": {"notes": ["the chemical potentials given are in the middle of the range that the two crystals allow; the search could add or remove atoms at those, as if from a reservoir, and the interface energy includes what that gained; had the two crystals been their only source, with pure elements left over, the same cells would give about 0.2 J/m², or less if those elements reacted in turn", "at electron barriers under 0.11 eV the Fermi level is inside r²SCAN's own conduction band, whose electrons may hold the barrier up", "in all of its cells the two crystals have mixed, so the interface isn't abrupt: the barrier there is that of the mixed layer found, and not of the contact's own crystal and face, and the interface energy includes the heat of that reaction, as far as this thin cell and short search let it go"]}, "run_times": ["structure search with the learned potential PET-MAD, 3 runs (114 to 253 atoms): 604 to 1,120 s each on 16 vCPUs (AMD EPYC).", "r²SCAN relaxation in our DFT code, 2 runs (114 to 121 atoms): 66 to 634 s each on 16 vCPUs (AMD EPYC, Intel Xeon).", "r²SCAN single point in our DFT code (114 atoms): 1,288 s on 16 vCPUs (Intel Xeon).", "r²SCAN single point in our DFT code (121 atoms): 238 s on 16 vCPUs (Intel Xeon)."]}